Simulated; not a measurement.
{"formula": "Ca4CmO(BO3)3", "space_group": "Cm", "property": "refractive index and optical absorption", "method": {"name": "r²SCAN by independent particles, moved to HSE06's gap, without excitons, local fields, phonons or spin–orbit coupling", "program": "dft", "known_error": "We have no test on magnets, and in our tests on 54 other crystals with direct gaps over 1.2 eV, it missed the refractive index measured below the gap by 3% on average."}, "notes": ["In a magnet one shift for all transitions is crude, and those within an ion's own shell, which colour many such crystals, are missing. If p, d or f levels of Cm form a band edge, spin–orbit coupling mixes them, which can brighten a weak or forbidden transition, though not one that parity forbids, and can shrink the spread between polarisations. r²SCAN misplaces the f levels of Cm, so the transitions from or to them are unreliable.", "Spin–orbit coupling, which is left out, narrows the band gap by an estimated 0.49 eV, and may move the onsets by as much.", "The onsets share the error of HSE06's gap. We have no test on such magnets, and in our tests on four magnetic dioxides of actinides HSE06 missed the measured gap by 0.3 eV on average.", "The remaining notes are on the crystal's structure and ground state.", "Nearly all the compounds of Cm from which the hull is built are copies of like elements' compounds, so a missing competing phase is likelier than usual.", "The gap in r²SCAN is typically 20 to 30% too narrow, by our tests.", "With spin–orbit coupling a gap in r²SCAN is usually too narrow, so it needn't be nearer the real one than the gap without.", "r²SCAN can choose the wrong magnetic order, or give one to a crystal that really has none."], "values": {"refractive_index_at_long_wavelengths": 1.73, "electronic_permittivity": 2.98, "refractive_index_at_589_nm": 1.74, "refractive_index_at_589_nm_by_polarisation": {"at 22° from c": 1.73, "along b": 1.74, "at 33° from a": 1.76}, "birefringence_at_long_wavelengths": 0.023, "birefringence_at_589_nm": 0.023, "abbe_number": 58, "onset_of_direct_absorption_at_1_per_μm_eV": 5.85, "onset_above_band_gap_eV": 0.24, "onset_of_direct_absorption_at_10_per_μm_eV": 6.21, "direct_absorption_at_589_nm_per_μm": 0, "efficiency_of_an_ideal_solar_cell_0.5_μm_thick_by_direct_absorption_percent": 0.0}, "structure": {"cell": {"a": 8.117, "b": 16.003, "c": 3.58, "beta": 101.26}, "sites": [["Ca", "4b", 0, 0.1135, 0], ["Ca", "4b", 0.1247, 0.3185, 0.333], ["Cm", "2a", 0.3565, 0, 0.6692], ["B", "2a", 0.7378, 0, 0.3753], ["B", "4b", 0.3096, 0.1952, 0.7557], ["O", "2a", 0.1797, 0, 0.0889], ["O", "2a", 0.5645, 0, 0.2781], ["O", "4b", 0.1543, 0.1713, 0.5568], ["O", "4b", 0.323, 0.4252, 0.4234], ["O", "4b", 0.325, 0.2698, 0.9483], ["O", "4b", 0.449, 0.1448, 0.7569]], "relaxed_in": "r²SCAN", "starting_structure": "a guess, made by putting other elements into another crystal's structure, with its cell estimated from like compounds, by learned potentials and a fit to DFT's volumes"}, "ground_state": {"method": "r²SCAN", "program": "dft", "energy_above_hull_meV_per_atom": 0, "magnetic_order": "antiferromagnetic"}, "notes_on_the_results": {"notes": ["Every transition is moved up by 1.51 eV, which makes the least direct gap 5.67 eV, as in HSE06. The band gap in HSE06 is 5.61 eV, and without phonons nothing is absorbed between the two.", "The transition across r²SCAN's least direct gap is weak: its Kane energy 2|p|²/m is 0.04 eV, as a mean over polarisations. The first transition at that point whose mean Kane energy is 1 eV or more lies 3.05 eV higher.", "Some polarisation reaches 1 per μm at 5.84 eV, and at 5.95 eV all of them do, a spread of 0.11 eV. The first polarisation lies nearly perpendicular to the ab plane and the last along b, 90° apart.", "Up to 13 eV, the mean ε₂, smoothed by 0.1 eV, has peaks of 0.45 at 6.2 eV, 4.0 at 10.1 eV and 3.6 at 12.1 eV."]}, "run_times": {"this_property": ["HSE06 single point with band energies (36 atoms, 12 k-points, bands at 8 k-points, spin-polarised): 9.8 min on 16 vCPUs (AMD EPYC).", "r²SCAN single point with independent-particle optics, 2 runs (36 atoms, 96 k-points, spin-polarised): 4.3 min (1 k-point for the optics, 124 empty bands) and 63 min (165 empty bands, k·p interpolation between the k-points) on 16 vCPUs (Intel Xeon).", "Together these used 20 vCPU-hours."]}}